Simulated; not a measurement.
{"material": "amorphous Al₁O₁.₀₉N₀.₂₇ on 4H-SiC", "family": "amorphous insulators on GaN and silicon carbide", "design": {"channel": "4H-SiC", "host": "Al", "guest": "Al", "share": 0.4, "nitrogen": 0.2}, "what": "band alignment of amorphous Al₁O₁.₀₉N₀.₂₇ on 4H-SiC(0001)", "method": "The line-up is the mean of 10 stacks in r²SCAN, and the insulator's edges are the median of 6 vibrating cells in dielectric-dependent PBE0. All were quenched with the learned potential PET-MAD. The channel's edges are HSE06's, with spin–orbit coupling. The code is our DFT code, but for the channel's lattice and spin–orbit shift and the permittivity, which are VASP's. The interfaces are abrupt, with no interlayer. A stack has a gap if r²SCAN gives it over 0.3 eV at its one k-point. The others are averaged in, and the barriers are unsound if they are the majority. VASP is version 6.6.1, in our patched build r9 for the channel, and our patched build r10 for the permittivity. Stacks and cells of the glass are tested by their structures, with limits of our own, and those that fail are left out of the means. A stack fails if no chain of bonds leads through its insulator, if it holds a molecule of N₂, or if it partly crystallised. A cell of the glass fails for either of the last two reasons, and also counts as partly crystallised if neighbouring cations' bond-order vectors q₆ overlap by over 0.5 on average. One with a bond between two anions is also run in r²SCAN on 2×2×2 k-points, and fails unless it has a gap of at least 0.5 eV there. Any that fail several tests are counted under only one. The method's own check against measurements was made without these tests. PET-MAD gives forces in two ways, as the gradient of its energy and by a quicker direct prediction, which needn't agree with it. The glass alone was quenched with the gradient. The stacks, and the glasses in the method's own check against measurements, were quenched with the direct forces. On average, the middles of the stacks' films are 93% as dense as the glass. The optical permittivity is from r²SCAN in VASP.", "check_against_measurements": {"summary": "Barriers for holes were compared with 18 photoemission values from three groups, mostly of simple oxides on GaN. A change of insulator within one group's values was 0.63 eV off, against 1.03 eV for predicting no change, but among the metal oxides alone it was hardly better than predicting no change. Barriers for electrons failed the same check (1.6 eV off, no better than no change), and oxynitrides, the interface's own dipole and the other properties are unchecked.", "properties": {"barrier for holes": {"bar": "missed, with an error in a change of 0.63 eV, where 0.5 was allowed and predicting no change gives 1.03", "least_change_taken_as_resolved": "0.65 eV"}}, "failed": {"barrier for electrons": "an error in a change of 1.63 eV, against a bar of 0.50 and 1.60 for predicting no change"}}, "known_limit": "Against 12 measured cases on GaN and SiC, ten of this method's conduction edges were within about 0.8 eV, as often high as low. MgO's was about 3 eV too low, and that of an oxide of Al and Ti 1.5 eV too high. So a change in the barrier for electrons between insulators was no better than predicting none.", "caveats": ["By our own rule, a cell is partly crystallised if its cations' strongest Bragg peak is over half a perfect crystal's. Glassy ones have 0.15 to 0.4 of it, and some lie between.", "The hybrid's gaps of these glasses can miss those of real films by about 2 eV either way. Silica's is 9.9 eV against a measured 8.9 (Afanas'ev and Stesmans, 2000), and MgO's barriers on GaN are 2.3 eV for holes and 0.1 for electrons, against a measured 1.2 and 2.8 (Supardan and colleagues, 2019)."], "against_photoemission": "This very pair wasn't compared. In the check's Al₂O₃ on 4H-SiC, the insulator's conduction edge over the channel's valence edge is 0.82 eV below one group's measured value, and the barrier for holes is 0.71 eV above one group's measured value. Nitrogen moves the valence edge, and this design may miss by another amount.", "percent_of_stacks_with_a_gap": 100.0, "channel_gap_ev": 3.137, "values": {"electron_barrier_ev": 0.61, "hole_barrier_ev": 2.129, "insulator_gap_ev": 5.876, "density_g_cm3": 2.942, "optical_permittivity": 2.98}, "standard_errors_of_sampling": {"electron_barrier_ev": 0.127, "hole_barrier_ev": 0.154, "insulator_gap_ev": 0.108, "density_g_cm3": 0.034, "optical_permittivity": 0.022}, "tests_of_the_structures": {"stacks": {"calculated": 10, "passed": 10}, "cells_of_the_glass": {"calculated": 6, "passed": 6}}, "definitions": "The barrier for holes is the channel's valence edge less the insulator's, and that for electrons is the insulator's conduction edge less the channel's. By our own rule, the glass's valence edge passes over one filled level for every 20 anions, which in oxides usually puts it 0.2 to 0.7 eV under the highest, and with nitrogen can put it further. Its conduction edge passes over up to as many empty levels that are spread over fewer than ten atoms.", "run_times": ["r²SCAN and HSE06 on the channel's crystal in our DFT code (8 atoms): 8 s on 16 vCPUs (Intel Xeon).", "melt and quench of the insulator on the channel with PET-MAD, 10 runs (297 atoms): 1,316 to 2,734 s each on 16 vCPUs (AMD EPYC).", "r²SCAN relaxation of the stack in our DFT code, 10 runs (393 atoms): 137 to 563 s each on 16 vCPUs (AMD EPYC, Intel Xeon).", "melt, quench and vibrations of the glass with PET-MAD, on its energy's gradient, 6 runs (130 atoms): 3,386 to 4,934 s each on 4 vCPUs (Intel Xeon).", "r²SCAN relaxation of the glass in our DFT code, 6 runs (130 atoms): 61 to 313 s each on 16 vCPUs (AMD EPYC, Intel Xeon).", "levels of the glass in our DFT code, once with HSE06 and twice with dielectric-dependent PBE0, 6 runs (130 atoms): 132 to 241 s each on 16 vCPUs (AMD EPYC)."]}